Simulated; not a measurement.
{"formula": "Rb2PbP2S6", "space_group": "R-3m", "property": "refractive index and optical absorption", "method": {"name": "r²SCAN+rVV10 by independent particles, moved to HSE06's gap, without excitons, local fields, phonons or spin–orbit coupling", "program": "dft", "known_error": "In our tests on 54 crystals with direct gaps over 1.2 eV, it missed the refractive index measured below the gap by 3% on average, while Abbe numbers were about a quarter too high, and absorption near the edge was often only half the measured."}, "notes": ["If p, d or f levels of Pb form a band edge, spin–orbit coupling mixes them, which can shrink the spread between polarisations.", "The onsets share the error of HSE06's gap. In our tests on 56 compounds of Tl, Pb or Bi, HSE06 without spin–orbit coupling missed the measured gap by 0.5 eV on average, and was usually too wide.", "The remaining notes are on the crystal's structure and ground state.", "The ground state's two gaps alone don't show whether spin–orbit coupling has inverted the bands.", "Without spin–orbit coupling, the gap in r²SCAN+rVV10 of a compound of Pb, Bi or Po can be far wider than the real one, as it is in PbTe and Bi₂Te₃.", "With spin–orbit coupling a gap in r²SCAN+rVV10 is usually too narrow, unless the bands are inverted, so it needn't be nearer the real one than the gap without."], "caution": "Some of these results are doubtful; see the notes after them.", "structure": {"cell": {"a": 7.002, "c": 21.75}, "sites": [["Rb", "6c", 0, 0, 0.2257], ["Pb", "3a", 0, 0, 0], ["P", "6c", 0, 0, 0.4471], ["S", "18h", 0.1625, 0.8375, 0.5733]], "relaxed_in": "r²SCAN+rVV10", "starting_structure": "a calculated one from the Alexandria database"}, "values": {"refractive_index_at_long_wavelengths": 2.49, "electronic_permittivity": 6.22, "refractive_index_at_589_nm": 2.82, "birefringence_at_long_wavelengths": 0.072, "birefringence_at_589_nm": 0.003, "abbe_number": null, "onset_of_direct_absorption_at_1_per_μm_eV": 1.25, "onset_above_band_gap_eV": 0.08, "onset_of_direct_absorption_at_10_per_μm_eV": 2.43, "direct_absorption_at_589_nm_per_μm": 4.6, "efficiency_of_an_ideal_solar_cell_0.5_μm_thick_by_direct_absorption_percent": 28.9}, "ground_state": {"method": "r²SCAN+rVV10", "program": "dft", "energy_above_hull_meV_per_atom": 73, "magnetic_order": "none"}, "notes_on_the_results": {"notes": ["Every transition is moved up by 0.36 eV, which makes the least direct gap 1.17 eV, as in HSE06. That is also its band gap.", "The transition across r²SCAN+rVV10's least direct gap, at Γ, is allowed: its Kane energy 2|p|²/m is 3.33 eV, as a mean over polarisations (0.00 across c and 10 along c).", "Some polarisation reaches 1 per μm at 1.18 eV, and at 1.85 eV all of them do, a spread of 0.67 eV. By axis, it is first reached at 1.85 eV across c and 1.18 eV along c.", "Up to 8 eV, the mean ε₂, smoothed by 0.1 eV, has a peak of 7.5 at 3.8 eV.", "Light of 589 nm lies above the direct gap, so the index there is the real part of a complex one, which we haven't tested and which can change fast with the wavelength. The mean index rises by 0.2564 from 656 to 486 nm, for an Abbe number of 7.1, which doesn't count, since the crystal absorbs at or near those wavelengths.", "Sunlight (AM1.5G) offers 41.5 mA/cm² above the band gap of 1.17 eV, of which a film 500 nm thick on a mirror, with no reflection at its front, absorbs 35.9. With only the radiative loss of a perfect absorber with that gap, a film's efficiency would be 28.9%.", "Spin–orbit coupling, which is left out, narrows the least direct gap by 0.32 eV, and may move the onsets by as much. The absorption at 589 nm could then be much stronger. A solar cell's efficiency could be far from this one."]}, "run_times": {"this_property": ["HSE06 single point with band energies (11 atoms, 4×4×4 k-mesh, bands at 1 k-point): 21 s on 16 vCPUs (Intel Xeon).", "r²SCAN+rVV10 single point with independent-particle optics (11 atoms, 100 k-points, 94 bands, k·p interpolation between the k-points): 59 s on 4 vCPUs (Intel Xeon).", "r²SCAN+rVV10 single point with independent-particle optics (11 atoms, 100 k-points, 1 k-point for the optics, 18 empty bands): 36 s on 4 vCPUs (Intel Xeon).", "Together these used 12 vCPU-minutes."]}}